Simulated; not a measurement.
{"what": "the Ga 2p and O 1s XPS lines at a defect", "defect": "a dangling bond on Ga, backed by two As and one O", "place": "0.4 Å into the In₀.₅Ga₀.₅As from interface 1, the upper cation-terminated (001) face of In₀.₅Ga₀.₅As under Al₂O₃", "stack": "Al₂O₃ on cation-terminated In₀.₅Ga₀.₅As(001)", "series": ["XPS lines: the dangling bonds of one stack, in a stack of Al₂O₃ on cation-terminated In₀.₅Ga₀.₅As(001)"], "model": "The clean cell has 262 atoms and is 11.8 × 11.7 Å in the plane. It repeats 19 Å of In₀.₅Ga₀.₅As and 13 Å of amorphous Al₂O₃, with no vacuum. The cell is a periodic stack of 19 Å of In₀.₅Ga₀.₅As(001), at its own r²SCAN lattice in the plane, and 13 Å of amorphous Al₂O₃, of about 3.2 g/cm³. The alloy is ordered, with In and Ga in alternate planes that are normal to the interface. The channel's two faces have 19 In–O, 14 Ga–O and 2 Ga–H bonds. The film has just enough oxygen to close every shell. The learned potentials NEP89 and PET-MAD melted the film and cooled it over about 140 ps, with restraints that kept the faces' chosen bonds, the layers and a small dipole, and kept it from crystallising. It was chosen from several such quenches for a clean gap and a weak field in the channel, in r²SCAN. r²SCAN made and undid 12 defects in it, to let it settle, and relaxed its atoms and its period. A real interface has many local structures, and this is only one model. The disorder of so small a cell leaves a built-in field of about 0.5 V/nm in the film, in HSE06, which shifts its levels with depth.", "method": "XPS binding energies by ΔSCF in VASP 6.6.1, with plane waves to 420 eV and PAW potentials, in the screened hybrid HSE06, the meta-GGA r²SCAN and the GGA PBEsol, each self-consistent. A binding energy is the total energy with one core electron taken from one atom, less the ground state's, with the atoms held. The valence electrons relax about the hole. The hole is spherical and has no spin, and the other core electrons are frozen, so there are no multiplets, spin–orbit splittings, satellites or widths. The structures were relaxed beforehand in our DFT code's HSE06. The runs have the one k-point (¼, ¼, ¼). The electron leaves the cell, and the hole's periodic images are removed by this study's own solution of Komsa and Pasquarello's model, with the layers' calculated optical permittivities. That leaves a lone hole at its nearest interface, with the thick layer on each side going on for ever, and with any layer of under 8.5 Å between them as it is. No layer has free carriers. The defect has the lowest form that a search found near its site, from starts that were built by rule or proposed by learned potentials. It's named as it was built, and its bonds show what it became. Only a few of the added and near atoms have a hole. Most near ones were picked for a bond to an added atom or for the largest change of their potential in our DFT code, so they aren't typical. Each charge has the spin that a search for lower electronic states found in our DFT code, and keeps it with the hole. Of the charges that stayed at the defect, those given are up to three that HSE06 has lowest as the Fermi level crosses the gap of In₀.₅Ga₀.₅As, with the one at its top, and the neutral one of a bare O vacancy. None under −4 was tried, and those over +4 only for some impurities and added protons. The defect's own images are removed by that model too, with static permittivities, and its cell is lined up with the clean stack at the far atoms. The PAW files are Al_GW, As_GW, Ga_d, H, In_d and O. VASP's warning from BRMIX comes once, as a charged cell's run starts from neutral atoms' densities, and is harmless there. Where mixing didn't settle, a run went on by direct minimisation, and any error from FEXCP is that first try's.", "known_errors": "Against measurements, this study's HSE06 values (r²SCAN's at metals) were off on average by 0.32 eV (28.4%) in 55 shifts of atoms at interfaces or defects (with the right sign in 50 of the 51 of 0.3 eV or more), 0.33 eV (12.1%) in 16 shifts between layers (with the right sign in 16 of the 16 of 0.3 eV or more) and 0.42 eV (42% of a typical shift of 1 eV) in 38 lines counted from another element's or from a metal's Fermi level. Our marks are 25% with nine right signs in ten for each of the first two groups, and 0.5 eV for the third. By those, the first misses. Without GeO₂'s values, whose miss led us to change Ge's PAW file, the first group was 0.29 eV (26.6%) off, and the first misses. 49 more measured values have no calculated one. A measured peak's assignment to a bonding is itself often inferred, and some were measured on another shell, as Ga's and Ge's 3d. Of the shifts in the first two groups, Ga's 6 were 0.39 eV (55%) off, too small; O's 12 were 0.50 eV (32.1%) off. As a test of the frozen core, HSE06's shifts between gas molecules were set against all-electron ΔSCF in PySCF: Ga 2p was, on average over 2 shifts, 0.08 eV (5%) too large; O 1s was, on average over 15 shifts, 0.02 eV (1%) off. In r²SCAN, a cell of twice the area moved six shifts in three clean stacks by up to 0.04 eV (4% of a shift of 1 eV), and a 4 × 4 mesh of k-points by up to 0.01. A shift between two layers includes this model's interface dipole. Its error can only be judged from the band offsets, which have the functional's own error too. In our DFT code's HSE06 its barrier for holes from In₀.₅Ga₀.₅As into amorphous Al₂O₃, as a mean over its interfaces, is 0.50 eV (19%) under one laboratory's measurement. Over this study's defects the size checks average 0.02, 0.03 and 0.07 eV at charges 0, ±1 and ±2 (about 9, 3 and 6% of the initial-state changes), though far-reaching forms have none. At ±3 and ±4, where few have one, the correction for the defect's images averages 0.4 eV (25%). No higher charge has one, so those are the least sure. ", "conventions": "A shift is positive where the binding energy is higher, and counts from a layer's mean line in the clean stack: Ga 2p from that of the In₀.₅Ga₀.₅As and O 1s from that of the amorphous Al₂O₃. A mean line is that of the layer's regular inner atoms, with their mean initial state and the mean screening of up to three of them. A shift's initial-state part is that of the core's Kohn–Sham level in the ground state, and its final-state part is the rest, which comes from how the hole is screened. Each binding energy is calculated as a difference from the same line in a gas, and put on an absolute scale by the measured O 1s at 539.9 eV in H₂O (as given in Huang, J. Chem. Theory Comput., 20, 7990, 2024). A shift uses no measured value. The valence edge of In₀.₅Ga₀.₅As is its bulk's, at the layer's middle in the clean stack, in each functional's own bands, and a crystal's includes spin–orbit coupling. Its distance from this cell's last filled level is our DFT code's, with r²SCAN's for PBEsol. A measurement from the Fermi level is higher by that level's height over the edge. An IAO charge is an atom's charge in our DFT code's intrinsic atomic orbitals, in HSE06, without the hole. Atoms keep their numbers in the clean stack. A depth counts from the plane that divides two layers, which an interface's own atoms can lie on either side of. Interface 1 is the upper cation-terminated (001) face of In₀.₅Ga₀.₅As under Al₂O₃. Interface 2 is the lower cation-terminated (001) face of In₀.₅Ga₀.₅As under Al₂O₃. Added atoms follow the last. A change is an atom's binding energy with the defect, less its own in the clean stack. Places in Å count from the defect's centre, with z across the layers. A size check is what a cell of twice the area, relaxed again, would add to a line's initial-state part, going by the potential at that atom in our DFT code's HSE06. The values don't include it.", "mean_lines_of_the_clean_stack": [{"line": "Ga 2p", "layer": "In₀.₅Ga₀.₅As", "inner_atoms": 20, "of_which_a_hole_counts_in_the_mean": 1, "shift_eV": "the zero", "Ga 2p binding energy from the valence edge of In₀.₅Ga₀.₅As, less that of gaseous GaCl₃ from the vacuum, eV": {"HSE06": -9.54, "r²SCAN": -9.33, "PBEsol": -9.05}, "standard_deviation_of_their_initial_state_shifts_in_PBEsol_eV": 0.04, "slope_of_the_layer's_initial_state_shifts_along_z_in_PBEsol_eV_per_nm": 0.04, "part of the line that is screening by the other layers, in the continuum model, eV": 0.02}, {"line": "O 1s", "layer": "amorphous Al₂O₃", "inner_atoms": 50, "of_which_a_hole_counts_in_the_mean": 3, "shift_eV": "the zero", "O 1s binding energy from the valence edge of In₀.₅Ga₀.₅As, eV": {"HSE06": 530.66, "r²SCAN": 530.93, "PBEsol": 531.13}, "standard_deviation_of_their_initial_state_shifts_in_PBEsol_eV": 0.35, "slope_of_the_layer's_initial_state_shifts_along_z_in_PBEsol_eV_per_nm": -0.34, "part of the line that is screening by the other layers, in the continuum model, eV": -0.15}], "the_same_atoms_in_the_clean_stack": [{"atom": "Ga102", "place": "0.5 Å into the In₀.₅Ga₀.₅As from interface 1", "bonds_angstrom": {"H114": 1.555, "O108": 1.911, "As94": 2.46, "As93": 2.585}, "iao_charge": 0.43, "Ga 2p shift, eV": {"HSE06": 0.02, "r²SCAN": 0.01, "PBEsol": -0.05}, "parts_of_PBEsol's_shift_eV": {"initial_state": -0.46, "final_state": 0.41}}, {"atom": "O108", "place": "0.5 Å into the amorphous Al₂O₃ from interface 1", "bonds_angstrom": {"Al241": 1.831, "Ga102": 1.911, "In101": 2.172}, "bond_angles_degrees": [112, 116, 130], "iao_charge": -0.81, "O 1s shift, eV": {"HSE06": -0.71, "r²SCAN": -0.77, "PBEsol": -0.76}, "parts_of_PBEsol's_shift_eV": {"initial_state": 0.65, "final_state": -1.41}}], "with_the_defect": [{"charge": "+1", "net_spin_moment_mu_B": 0, "Fermi levels at which our DFT code's HSE06 has it lowest of the charges that stayed at the defect, in eV over the valence edge of In₀.₅Ga₀.₅As where that layer comes nearest, in a gap of 0.52 eV": [0.0, 0.52], "place": "0.8 Å into the In₀.₅Ga₀.₅As from interface 1", "atoms_with_a_hole": [{"atom": "Ga102", "which": "0.0 Å from the defect's centre", "place": "0.8 Å into the In₀.₅Ga₀.₅As from interface 1", "bonds_angstrom": {"O108": 1.83, "As94": 2.405, "As93": 2.49}, "bond_angles_degrees": [114, 116, 127], "iao_charge": 0.63, "Ga 2p shift, eV": {"HSE06": 1.23, "r²SCAN": 1.05, "PBEsol": 0.88}, "parts_of_PBEsol's_shift_eV": {"initial_state": 0.69, "final_state": 0.19}, "change_eV": {"HSE06": 1.22, "r²SCAN": 1.03, "PBEsol": 0.92}, "parts_of_PBEsol's_change_eV": {"initial_state": 1.15, "final_state": -0.23}, "size_check_eV": 0.0}, {"atom": "O108", "which": "1.8 Å from the defect's centre", "place": "0.4 Å into the amorphous Al₂O₃ from interface 1", "bonds_angstrom": {"Ga102": 1.83, "Al241": 1.863, "In101": 2.237}, "bond_angles_degrees": [111, 118, 129], "iao_charge": -0.79, "O 1s shift, eV": {"HSE06": -0.11, "r²SCAN": -0.21, "PBEsol": -0.26}, "parts_of_PBEsol's_shift_eV": {"initial_state": 1.29, "final_state": -1.55}, "change_eV": {"HSE06": 0.61, "r²SCAN": 0.57, "PBEsol": 0.49}, "parts_of_PBEsol's_change_eV": {"initial_state": 0.64, "final_state": -0.15}, "size_check_eV": 0.0}], "near_atoms_angstrom": {"Ga102": [0.0, 0.0, 0.0], "O108": [-0.8, -1.09, 1.23], "As94": [1.83, -1.03, -1.17], "As93": [-0.98, 2.01, -1.1], "Al241": [-0.59, -1.1, 3.09], "In101": [-2.61, -2.25, 0.62], "Ga86": [0.36, -2.31, -2.79], "In85": [-2.65, 0.59, -2.66], "O182": [-0.02, 0.54, 3.77], "O167": [-2.32, -0.37, 3.22], "As95": [-1.16, -3.57, -1.34], "O256": [0.97, -2.08, 3.44], "O231": [2.84, -0.07, 3.14], "In81": [3.34, 0.67, -2.58], "In97": [3.73, -2.13, 0.42], "As77": [-0.99, -0.77, -4.17], "O116": [0.13, -4.15, 1.46]}, "PBEsol's initial-state changes of the near atoms' lines, with no hole, eV": {"Ga102 2p": 1.15, "O108 1s": 0.64, "As94 3d": 0.46, "As93 3d": 0.52, "Al241 2p": 0.32, "In101 3d": 0.27, "Ga86 2p": 0.27, "In85 3d": 0.29, "O182 1s": 0.24, "O167 1s": 0.18, "As95 3d": 0.21, "O256 1s": 0.18, "O231 1s": 0.17, "In81 3d": 0.23, "In97 3d": 0.24, "As77 3d": 0.22, "O116 1s": 0.17}}], "agreement_of_the_functionals_on_the_changes": {"margin": 0.1, "all methods": {"on_each_atom's_sign": {"agree": 2, "disagree": 0}, "on_each_pair's_order": {"agree": 1, "disagree": 0}}, "r²SCAN against HSE06": {"on_each_atom's_sign": {"agree": 2, "disagree": 0}, "on_each_pair's_order": {"agree": 1, "disagree": 0}, "mean_difference": -0.115, "mean_absolute_difference_as_percent_of_the_mean_size": 12.6, "mean_absolute_difference_in_changes_between_atoms_as_percent_of_their_mean_size": 24.6}, "PBEsol against HSE06": {"on_each_atom's_sign": {"agree": 2, "disagree": 0}, "on_each_pair's_order": {"agree": 1, "disagree": 0}, "mean_difference": -0.21, "mean_absolute_difference_as_percent_of_the_mean_size": 23.0, "mean_absolute_difference_in_changes_between_atoms_as_percent_of_their_mean_size": 29.5}}, "median minutes for one hole on 32 CPUs, with each functional starting from the last one's orbitals": {"PBEsol": 6.2, "r²SCAN": 8.4, "HSE06": 46.5}, "run_times": ["single points of the ground state in VASP, in PBEsol, then r²SCAN, then HSE06, 2 runs (261 to 262 atoms): 4,011 to 5,646 s each on 32 vCPUs (AMD EPYC).", "single points with a core hole in VASP, in PBEsol, then r²SCAN, then HSE06, 8 runs (261 to 262 atoms): 2,855 to 5,017 s each on 32 vCPUs (AMD EPYC)."]}